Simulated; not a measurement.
{"formula": "InGeSbO6", "space_group": "P4_2nm", "property": "lattice thermal conductivity", "of": {"temperature_K": 300}, "method": {"name": "the phonons' Boltzmann equation with three-phonon, four-phonon and isotope scattering, and wave-like tunnelling between branches, on forces from r²SCAN", "program": "The DFT code, phono3py 4.13 and FourPhonon 1.3, with our own scripts for the force constants", "known_error": "In our test of r²SCAN near 300 K on 44 crystals that are bonded in three dimensions, it lay typically 13% above single crystals' measured values and 50% above polycrystals', and one in ten was off by a factor of 2."}, "notes": ["The conductivity is a mean over directions, for the perfect lattice as it is at 0 K, whether or not that survives to this temperature.", "The force constants were fitted to the forces in 78 randomly displaced supercells, with Born charges found by perturbation theory with r²SCAN.", "The strongest bonds set the cubic forces' share, which says little of a loosely held atom.", "The carriers' medians are weighted by the heat that each mode carries, and that of the free path needn't be the product of the other two. These medians follow whichever modes still carry the heat, so more scattering can raise them.", "Branches are counted from the lowest at each wavevector.", "The phonons' mesh has 405 wavevectors, and a listed mode's share of the heat is that of all its equivalent wavevectors together. The modes nearest Γ also stand for the longer waves that the mesh misses, so their shares, and those of the lowest frequencies, depend on the mesh.", "Tunnelling between branches is in the conductivity, and is left out of the shares of the heat and of the medians.", "The crystal is taken as perfectly ordered, and any mixing of its elements on one kind of site, as in a solid solution, would usually lower the conductivity, and greatly if their masses differ widely.", "Wavevectors q are in the reciprocal axes of the conventional cell.", "The values leave out spin–orbit coupling.", "The remaining notes are on the crystal's structure and ground state.", "The gap of an oxide of Zn, Cd, In or tetravalent Sn in r²SCAN is often half the real one."], "structure": {"cell": {"a": 4.662, "c": 9.251}, "sites": [["In", "2a", 0, 0, 0], ["Ge", "2a", 0, 0, 0.332], ["Sb", "2a", 0, 0, 0.667], ["O", "4c", 0.1801, 0.1801, 0.4937], ["O", "4c", 0.1976, 0.1976, 0.1817], ["O", "4c", 0.2089, 0.2089, 0.8224]], "relaxed_in": "r²SCAN", "starting_structure": "a calculated one from the Alexandria database"}, "values": {"conductivity_W_per_m_K": 19, "conductivity_by_axis_W_per_m_K": {"a": 18, "b": 18, "c": 20}, "isotopically_pure_conductivity_W_per_m_K": 19, "conductivity_in_100_nm_grains_W_per_m_K": 11, "conductivity_by_axis_within_one_100_nm_grain_W_per_m_K": {"a": 11, "b": 11, "c": 10}, "frequency_below_which_heat_is_carried_in_100_nm_grains_cm-1": {"50%": 116, "90%": 251}, "percent_of_heat_by_the_lowest_three_branches_in_100_nm_grains": 48, "lattice_thermal_diffusivity_mm2_per_s": 7.0, "isochoric_heat_capacity_MJ_per_m3_K": 2.7, "heat_carriers": {"median_free_path_nm": 62, "median_speed_km_per_s": 3.7, "median_lifetime_ps": 15, "percent_of_heat_capacity_that_carries_half_the_heat": 1.2}, "frequency_below_which_heat_is_carried_cm-1": {"50%": 85, "90%": 212}, "percent_of_heat_by_frequency_cm-1": {"0 to 50": 17, "50 to 100": 42, "100 to 150": 22, "150 to 200": 8, "200 to 250": 6, "250 to 300": 2, "over 300": 3}, "percent_of_heat_by_branch": {"1": 26, "2": 18, "3": 21, "4": 7, "5": 6, "6": 2, "7 to 54": 20}, "modes_that_carry_the_most_heat": [{"branch": 3, "at": "q = (1/9, 0, 1/5)", "equivalent_wavevectors": 8, "frequency_cm-1": 77, "speed_km_per_s": 7.0, "lifetime_ps": 31, "percent_of_heat": 5.3}, {"branch": 3, "at": "q = (0, 0, 1/5)", "equivalent_wavevectors": 2, "frequency_cm-1": 60, "speed_km_per_s": 8.2, "lifetime_ps": 78, "percent_of_heat": 4.7}, {"branch": 1, "at": "q = (1/9, 0, 0)", "equivalent_wavevectors": 4, "frequency_cm-1": 30, "speed_km_per_s": 3.7, "lifetime_ps": 120, "percent_of_heat": 3.5}, {"branch": 3, "at": "q = (1/9, 0, 0)", "equivalent_wavevectors": 4, "frequency_cm-1": 51, "speed_km_per_s": 6.3, "lifetime_ps": 42, "percent_of_heat": 3.4}, {"branch": 1, "at": "q = (1/9, 0, 1/5)", "equivalent_wavevectors": 8, "frequency_cm-1": 42, "speed_km_per_s": 3.8, "lifetime_ps": 60, "percent_of_heat": 3.0}, {"branch": 2, "at": "q = (1/9, 0, 1/5)", "equivalent_wavevectors": 8, "frequency_cm-1": 50, "speed_km_per_s": 4.7, "lifetime_ps": 28, "percent_of_heat": 2.1}, {"branch": 2, "at": "q = (1/9, 1/9, 1/5)", "equivalent_wavevectors": 8, "frequency_cm-1": 60, "speed_km_per_s": 4.6, "lifetime_ps": 32, "percent_of_heat": 2.1}, {"branch": 2, "at": "q = (1/9, 0, 0)", "equivalent_wavevectors": 4, "frequency_cm-1": 44, "speed_km_per_s": 5.4, "lifetime_ps": 34, "percent_of_heat": 2.0}], "heat_capacity_weighted_anharmonic_linewidth_percent_of_frequency": 1.1, "cubic_forces_at_classical_thermal_displacements_percent_of_harmonic": 13, "four_phonon_percent_of_heat_carrying_phonons_scattering": 3, "tunnelling_percent_of_conductivity": 2}, "ground_state": {"method": "r²SCAN", "program": "dft", "energy_above_hull_meV_per_atom": 46, "magnetic_order": "none"}, "notes_on_the_results": {"notes": ["The conductivity would be 3% higher without four-phonon scattering, and 1% higher in the relaxation-time approximation.", "Our own correction for the longest sound waves, which phono3py's mesh samples poorly, gives 13% of the conductivity.", "The grains' walls are taken to scatter every phonon. The conductivity in grains includes 0.47 W/(m K) of tunnelling, which was calculated again with the walls' scattering added to the modes' widths. The values by axis within one grain include tunnelling.", "By the fitted force constants, the lowest optical mode at Γ is 99 cm⁻¹, moving the atoms mostly perpendicular to c, with 72% of its kinetic energy on In and 21% on Sb; and the lowest mode of the waves that double the cell, at Z, is 60 cm⁻¹, moving the atoms mostly perpendicular to c, with 39% of its kinetic energy on In, 27% on Sb, 19% on O and 15% on Ge. A mode can be low because its atoms are heavy, so these shares needn't show which atom is held most loosely.", "A separate calculation of its harmonic spectrum, by frozen waves, found no imaginary mode at its own wavevectors."]}, "run_times": {"this_property": ["Drawing of randomly displaced supercells: 2 s on 4 vCPUs (Intel Xeon).", "r²SCAN single point, 82 runs: from 5 s (54 atoms, 12 k-points) to 46 s (90 atoms, 3×3×3 k-mesh) on 16 vCPUs (AMD EPYC), summing to 21 min.", "r²SCAN DFPT permittivity and Born charges with their ground state (18 atoms, 64 k-points, further k-points of its own for the field's response): 31 s on 16 vCPUs (AMD EPYC).", "phono3py and FourPhonon, phonon Boltzmann transport with three-phonon scattering and randomly sampled four-phonon processes, after a fit of force constants to given forces (18 atoms, 405 three-phonon q-points): 5.2 min on 16 vCPUs (AMD EPYC).", "Together these used 7.1 vCPU-hours."]}}